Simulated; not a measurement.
{"formula": "Cu3AsS4", "space_group": "I-42m", "property": "thermal expansion", "method": {"name": "the quasi-harmonic approximation to first order (Grüneisen's relation), by finite displacements in r²SCAN", "program": "The DFT code for the forces and stresses, with our own scripts for the phonons and their sums", "known_error": "In our test of r²SCAN on 24 metals, mostly elements, the mean coefficient near 300 K was typically 10% from the measured one, and nine in ten were within 27%, while along an axis r²SCAN and PBEsol differed by up to 7 × 10⁻⁶/K in seven metals, and by 17 in a layered one."}, "notes": ["The phonons are frozen waves at 2 special wavevectors, in supercells of up to 16 atoms, with the crystal pulled and pushed by up to 0.8%.", "The modes and the stiffness are kept as at 0 K, so above 300 K a real crystal's coefficient usually rises further than these do.", "The full quasi-harmonic approximation, which lets the crystal soften as it swells, is no surer than the first order. Here the full approximation takes each frequency as a straight line in the strain. In our test on seven cubic crystals, a fifth to a third of its rise over the first-order value came from that simplification.", "In our test, a finer set of wavevectors typically moved the Grüneisen parameter of a group of modes by under 0.1, but by up to 0.4, and its mean frequency by up to 6%.", "The listed modes are at the volume of 0 K, and their Grüneisen parameters are for pressure from all sides. A single mode's is less sure than a group's, above all at a low frequency.", "In a metal the axes are much less sure than their mean.", "Left out are defects, melting and other changes of phase, and any anharmonicity beyond the modes' shift with strain.", "A mean coefficient is over the directions, and at one temperature unless a range is named. The bulk moduli are Reuss's bound. Those at 0 and 300 K are the static lattice's at those temperatures' volumes, so they have only the softening that comes from swelling. The modes are grouped by frequency, and their Grüneisen parameters are weighted by heat capacity. Those, the thermal pressures and any compliances are at the volume of 0 K with zero-point motion, and the mean coefficient is the thermal pressure over three times the modulus there.", "Wavevectors q are in the reciprocal axes of the conventional cell.", "The remaining notes are on the crystal's structure and ground state.", "r²SCAN puts Cu's and Ag's filled d levels too high, so such a compound's gap is typically 0.6 to 1.1 eV too narrow, and can close."], "caution": "Some of these results are doubtful; see the notes after them.", "values": {"mean_linear_expansion_at_300_K_1e-6_per_K": 12.6, "expansion_by_axis_at_300_K_1e-6_per_K": {"a": 13.3, "b": 13.3, "c": 11.1}, "thermal_pressure_by_axis_at_300_K_MPa_per_K": {"a": 3.0, "b": 3.0, "c": 2.9}, "compliances_at_0_K_per_TPa": {"S11 + S12": 10.8, "S13": -6.6, "S33": 17.5}, "mean_linear_expansion_by_temperature_1e-6_per_K": {"100 K": 5.8, "200 K": 10.9, "300 K": 12.6, "400 K": 13.3, "500 K": 13.7, "700 K": 14.2, "1000 K": 14.6, "1300 K": null}, "mean_linear_expansion_from_300_to_1000_K_1e-6_per_K": 14.0, "fully_quasi_harmonic_expansion_at_300_K_1e-6_per_K": 13.5, "electrons_part_of_expansion_1e-6_per_K": 0.3, "mean_gruneisen_parameter_at_300_K": 1.42, "mean_frequency_by_third_of_the_modes_cm-1": {"lowest": 82, "middle": 201, "highest": 299}, "gruneisen_parameter_by_third_of_the_modes": {"lowest": 0.2, "middle": 2.1, "highest": 2.0}, "part_of_mean_expansion_by_third_of_the_modes_1e-6_per_K": {"lowest": 0.7, "middle": 6.3, "highest": 5.4}, "thermal_pressure_at_300_K_MPa_per_K": 3.0, "zero_point_swelling_percent_of_volume": 0.72, "volume_at_300_K_Å3_per_atom": 18.37, "density_at_300_K_g_per_cm3": 4.45, "static_bulk_modulus_GPa": 80, "bulk_modulus_at_0_K_GPa": 78, "bulk_modulus_at_300_K_GPa": 76, "heat_capacity_at_constant_pressure_at_300_K_J_per_K_mol_atoms": 23.3, "specific_heat_at_300_K_J_per_g_K": 0.474, "electrons_part_of_heat_capacity_J_per_K_mol_atoms": 0.1, "calculated_wavevectors": [{"at": "q = (1/2, 0, 1/2)", "percent_of_zone": 50.0, "modes_as_cm-1_and_gruneisen_parameter": [[68, -0.1], [71, 0.1], [76, 0.5], [78, 0.4], [84, 0.5], [98, 0.6], [105, 1.0], [112, 0.8], [132, 1.9], [144, 1.4], [154, 2.1], [160, 1.8], [237, 2.51], [256, 2.65], [261, 2.38], [269, 2.16], [276, 2.01], [276, 1.86], [287, 1.94], [289, 2.12], [294, 1.88], [307, 1.98], [324, 1.9], [335, 1.69]]}, {"at": "q = (1/2, 1/2, 0)", "percent_of_zone": 50.0, "modes_as_cm-1_and_gruneisen_parameter": [[63, -0.8], [67, -0.4], [71, -0.4], [71, -0.3], [72, -0.6], [82, 0.1], [88, 0.8], [105, 1.1], [142, 2.5], [149, 1.7], [152, 1.9], [157, 2.0], [246, 2.44], [249, 2.41], [257, 2.17], [261, 2.23], [262, 1.96], [264, 2.22], [287, 2.49], [296, 2.3], [305, 1.95], [324, 1.62], [327, 1.65], [328, 1.81]]}]}, "measured": ["Measured: density 4.478 g/cm³ (lusonite, 298 K, mineral, pycnometric).", "Measured: density 4.4 g/cm³ (luzonite, specific gravity of mineral).", "Measured on Cu3AsS4 (enargite, Pmn21): heat capacity 198.1 J/(mol K) (natural mineral).", "Measured on Cu3AsS4 (phase not stated): heat capacity 201 J/(mol K) (298 K).", "Measured on Cu3AsS4 (enargite, Pmn21): linear thermal expansion coefficient 3.2 10⁻⁶/K.", "Measured on Cu3AsS4 (enargite, Pmn21): linear thermal expansion coefficient 3.2 10⁻⁶/K (300 K).", "Measured on Cu3AsS4 (phase not stated): linear thermal expansion coefficient 3.2 10⁻⁶/K (300 K).", "Measured on Cu3AsS4 (Pmn21): volume 18.27 Å³/atom (diffraction).", "Measured on Cu3AsS4 (Pmn21): volume 18.46 Å³/atom (diffraction)."], "structure": {"cell": {"a": 5.259, "c": 10.481}, "sites": [["Cu", "2a", 0, 0, 0], ["Cu", "4d", 0, 0.5, 0.25], ["As", "2b", 0, 0, 0.5], ["S", "8i", 0.2531, 0.2531, 0.1258]], "relaxed_in": "r²SCAN", "starting_structure": "a calculated one from the Materials Cloud three-dimensional crystals database, as copied in the data set Massive Atomic Diversity"}, "ground_state": {"method": "r²SCAN", "program": "dft", "energy_above_hull_meV_per_atom": 22, "magnetic_order": "none"}, "notes_on_the_results": {"notes": ["The wavevectors were chosen by the learned potentials PET-OMAD and PET-MAD, which give 9.1 and 10.7 × 10⁻⁶/K for the mean coefficient at 300 K, on structures that the potentials relaxed and DFT didn't. In our tests such a set typically missed a denser one's mean coefficient by 1%, and one time in ten by 4%, and an axis by three times as much.", "By 1300 K its length along an axis has changed by over 1.7%, beyond which this first-order theory isn't trusted. At face value, and if the crystal stays solid, its mean coefficient is 15.0 × 10⁻⁶/K at 1300 K, which isn't counted as a result.", "Modes with a negative Grüneisen parameter cancel 4% of what the rest adds to the mean coefficient.", "In DFT the crystal has no imaginary mode at the wavevectors that were calculated for these numbers, near the volume that zero-point motion gives it. The electrons are smeared by 0.25 eV, which can hide an instability that comes from states near the Fermi level. The crystal is stable throughout the zone in the learned potentials PET-OMAD, PET-MAD and PET-OMat, on structures that the potentials relaxed and DFT didn't.", "A separate calculation of its harmonic spectrum, by frozen waves, found no imaginary mode at its own wavevectors."]}, "run_times": {"this_property": ["The learned potential PET-OMAD, relaxation, and quasi-harmonic phonons in supercells (8-atom unit cell): 1.9 min on 4 vCPUs (AMD EPYC).", "The learned potential PET-MAD, relaxation, and quasi-harmonic phonons in supercells (8-atom unit cell): 3.0 min on 4 vCPUs (AMD EPYC).", "The learned potential PET-OMat, relaxation, and quasi-harmonic phonons in supercells (8-atom unit cell): 1.7 min on 4 vCPUs (AMD EPYC).", "r²SCAN single point (8 atoms, 600 k-points): 19 s on 4 vCPUs (AMD EPYC).", "r²SCAN single point, 13 runs (8 atoms, 600 k-points): 18 to 23 s each on 4 vCPUs (AMD EPYC), summing to 4.6 min.", "r²SCAN single point, 80 runs (16 atoms): from 10 s (105 k-points) to 25 s (120 k-points) on 16 vCPUs (AMD EPYC), summing to 22 min.", "Together these used 6.7 vCPU-hours."]}}